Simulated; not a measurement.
{"formula": "LaAsS3", "space_group": "Pna2_1", "property": "piezoelectric response", "method": {"name": "r²SCAN, from the Berry phases and stresses of strained cells, the Born charges and the vibrations at Γ, at 0 K", "program": "dft", "known_error": "In our tests of r²SCAN on three crystals like wurtzite, d₃₃ was 2 to 20% from the measured one, and a soft crystal's coefficients, or those whose electrons' and atoms' parts largely cancel, can be much further off."}, "notes": ["The coefficients are the independent ones of one domain, in Voigt's notation, with x along a and y in the plane of a and b. e is for a held strain, and d for a free crystal. Both change sign in the inverted crystal.", "The remaining notes are on the crystal's structure and ground state.", "The gap in r²SCAN is typically 20 to 30% too narrow, by our tests."], "caution": "The crystal's structure or ground state is in some doubt; see the notes after the results.", "values": {"largest_longitudinal_e_C_per_m2": 0.45, "largest_longitudinal_d_pC_per_N": 13.2, "largest_shear_d_pC_per_N": 26.9, "size_of_hydrostatic_d_pC_per_N": 2.5, "largest_longitudinal_g_mV_m_per_N": 71.8, "largest_thickness_coupling_k2_percent": 1.8, "largest_shear_thickness_coupling_k2_percent": 6.2, "largest_clamped_film_e31f_C_per_m2": 0.48, "largest_harvesting_figure_GPa": 1.3, "e_C_per_m2": {"e15": -0.3, "e24": -0.42, "e31": 0.19, "e32": -0.2, "e33": -0.22}, "d_pC_per_N": {"d15": -14.0, "d24": -26.9, "d31": 6.4, "d32": -5.8, "d33": -3.2}, "elastic_constants_GPa": {"C11": 79.8, "C12": 35.7, "C13": 37.0, "C22": 54.5, "C23": 34.6, "C33": 82.0, "C44": 15.7, "C55": 21.6, "C66": 32.3}}, "structure": {"cell": {"a": 7.515, "b": 6.637, "c": 9.602}, "sites": [["La", "4a", 0.1109, 0.0406, 0], ["As", "4a", 0.0415, 0.5381, 0.2138], ["S", "4a", 0.0327, 0.3591, 0.4955], ["S", "4a", 0.1695, 0.8214, 0.3019], ["S", "4a", 0.2017, 0.8502, 0.6826]], "relaxed_in": "r²SCAN", "starting_structure": "a calculated one from the Alexandria database"}, "ground_state": {"method": "r²SCAN", "program": "dft", "energy_above_hull_meV_per_atom": 39, "magnetic_order": "none"}, "notes_on_the_results": {"notes": ["The longitudinal e is largest in size along (x, y, z) = (0.00, 0.76, 0.65), at −0.45 C/m². Of that, −0.17 comes from the electrons with the atoms held, and −0.28 from the atoms' shifts, to which the vibration at 74 cm⁻¹ (74% La and 19% S, by kinetic energy) gives −0.17.", "A plate's most nearly longitudinal thickness vibration has a coupling k² of up to 1.8%, with the plate's normal along (x, y, z) = (0.00, 0.82, 0.57). Along it, the static permittivity with the cell held is 19.8, and the stiffness against stretching is 62 GPa. A shear thickness vibration's k² is up to 6.2%, with the normal along b. Its motion is along (x, y, z) = (0.00, 0.00, 1.00), with an e of 0.42 C/m² in size and a stiffness at zero field of 15.7 GPa. The static permittivity along that normal is 19.4.", "In a film that its substrate holds in the plane, the transverse coefficient e₃₁,f, which is the charge on its faces for a stretch in the plane, is up to 0.48 C/m² in size, with the film's normal along (x, y, z) = (0.00, 0.87, 0.50). With that normal, e₃₁,f is +0.48 C/m² for a stretch along (x, y, z) = (0.00, −0.50, 0.87), against +0.32 for one across that. Of the +0.48, +0.44 comes from the electrons with the atoms held, and +0.04 from the atoms' shifts. The harvesting figure e₃₁,f²/ε is up to 1.3 GPa, with the normal along (x, y, z) = (0.00, 0.87, 0.50), where the film's relative permittivity is 20.2.", "In size, the largest longitudinal d is 13.2 pC/N, along (x, y, z) = (0.00, 0.79, 0.61). The largest voltage coefficient g of a plate with electrodes on its faces, which is d over the free crystal's permittivity, both along its normal, is 71.8 mV m/N, along (x, y, z) = (0.00, 0.80, 0.61). The largest shear coefficient of any cut is 26.9 pC/N in size, with the field along b, and the shear in a plane that contains the field. The hydrostatic coefficient, which is the polarisation that an equal pressure on all sides gives, is 2.5 pC/N in size. For a field along the polar axis, in whichever sense gives the larger result, the least of the three principal strain coefficients is −5.8 pC/N.", "The remaining notes are on the crystal's structure and ground state.", "Another structure of this formula, one built by analogy with a form of LaAsO₃, in space group P2_1/m, lies 33 meV per atom below the crystal."]}, "run_times": {"this_property": ["r²SCAN DFPT Γ-point phonons, permittivity and Born charges with their ground state (20 atoms, 54 k-points, further k-points of its own for the field's response): 2.1 min on 16 vCPUs (AMD EPYC).", "r²SCAN single point with Berry-phase polarisation, 7 runs (20 atoms, 100 k-points): 17 to 22 s each on 16 vCPUs (AMD EPYC), summing to 2.3 min.", "Together these used 71 vCPU-minutes."]}}